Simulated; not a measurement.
{"title": "Infrared bands before and after a step. Inhibitor's displacement, on α-cristobalite SiO₂(101) with 4.9 single silanols per nm²: first SiMe₃(NMe₂) binds at O–H and loses NMe₂ as HNMe₂; and in this step Si₂Cl₆ displaces the grafted silyl group, which leaves with Cl", "sort": "inhibitor's displacement", "process": "Steps of this sort occur in area-selective deposition. These molecules and this surface are one of many combinations that were calculated for comparison, and need not be a working process.", "equation": "O–SiMe₃* + Si₂Cl₆ → O–Si(SiCl₃)Cl₂* + SiMe₃Cl", "notation": "A star marks what is bound to the surface. The atoms before a grafted atom count the surface's hydrogens that its ligands have taken, and it may be bonded to more. Me is methyl, NMe₂ is dimethylamido and SiCl₃ is trichlorosilyl.", "surface": "α-cristobalite SiO₂(101) with 4.9 single silanols per nm², carrying the product of O–H* + SiMe₃(NMe₂) → O–SiMe₃* + HNMe₂. Its Si atom is bonded to one O of the face's own", "molecules": ["SiMe₃(NMe₂), (dimethylamino)trimethylsilane (DMATMS)", "Si₂Cl₆, hexachlorodisilane (HCDS)"], "series": [{"series": "on α-cristobalite SiO₂(101) with 4.9 single silanols per nm²: first SiMe₃(NMe₂) binds at O–H and loses NMe₂ as HNMe₂; and in this step a precursor of Si displaces the grafted silyl group, which leaves with Cl", "what_changes": "the rest of the precursor", "here": "Si₂Cl₆"}], "method": {"structures": "The slab was cut from the bulk crystal, with two sheets of tetrahedra. Its lowest layers are held at the bulk's places, and their cut bonds are capped with H. Its top was annealed with the learned potential PET-MAD-S 1.6, and r²SCAN+rVV10 then chose among several forms. The cell has r²SCAN+rVV10's own lattice constants. A learned potential (or in a few steps a rule) proposed the step's product, and r²SCAN+rVV10 in our DFT code relaxed it and the surface before the step. Lower forms may exist. The periodic cell is 12.86 by 12.86 Å at 99°, with about 10 Å of vacuum along z. For this record each method relaxed all but the 40 held atoms again, in that same cell, by our quasi-Newton optimiser on VASP's forces, to 0.015 eV/Å unless a doubt says otherwise.", "dft": "Plane-wave PAW DFT in VASP 6.6.1, with a cutoff of 520 eV, the Γ point alone, Gaussian smearing of 0.01 eV, a dipole correction, and no spin unless a note says so. A value is r²SCAN+rVV10's unless it names another method.", "vibrations": "Each method's force constants are from central differences of its forces, at ±0.03 Å, or ±0.015 Å for an H on C, N, O, F or another H. Only the atoms whose positions are listed move: the added and the reacting groups, some other groups whose bond to H the step stretches, shortens or turns, and some of the atoms that hold them. The others are held in place, and atoms that a translation of the slab relates share their constants.", "bands": "A band gathers nearby modes with one assignment, and gives their summed intensity and their mean wavenumber, weighted by the intensities of r²SCAN+rVV10's modes. Another method's modes, and those with every moving H replaced by D, are matched by overlap, and left out where that is poor. Modes under 300 cm⁻¹ aren't given, nor the slab's own, nor most that are dark because like groups move out of phase. A band's coupling is the kinetic energy that the held neighbours would have as free masses, as a share of its own. It's stated from 4%, where the band is less sure, and the band is left out from 8%, or from 30% for a ligand's own motion. Some that are given still lie among the slab's own phonons, and would mix with them.", "assignments": "Our code makes the assignments, by each bond's share of the potential energy and the bends' kinetic energies. Shares are rough for bends, and for bonds in a ring or a bridge, so a name with a share under half is unsure too. “On” lists a group's bonded neighbours, and a dash says nothing of a bond's order. Symmetric and antisymmetric compare a bridge's bonds to like atoms, and otherwise the like bonds of the atom that is named first. A skeletal bend changes the directions of the named atom's bonds to heavy atoms. Its share is scaled down above 1100 cm⁻¹, where such motion is mostly recoil. A group is called hydrogen-bonded if its H points towards a C, N, O or F within 2.2 Å, and weakly so within 2.6 Å. Those limits are 2.3 and 2.9 Å for a heavier chalcogen or halogen, and 1.8 and 2.05 Å for a hydride. A force constant is the Cartesian one between the bond's two atoms, along the bond, and not a valence one.", "intensities": "An intensity is the usual double-harmonic one, per mole of cells, for only the named directions of the field. The normal one is from the slope of the whole cell's dipole, so it includes the slab's screening, and is that for a field in the vacuum. That slope is found from the forces in fields of ±0.1 V/Å in PBEsol, and otherwise from the displacements. The in-plane one sums both directions, from PBEsol's Born charges by perturbation theory, with no dipole correction. These are rough on so few k-points, and what their sum misses zero by is taken off the slab's own heavy atoms. ", "anharmonicity": "“With anharmonicity” is an estimate for stretches of H, which takes each bond as a Morse oscillator whose exponent is from DFT's forces at ±0.06 Å, with one exponent for all of a carbon's H. It's rough for hydrogen-bonded groups."}, "known_errors": ["Against 27 measured bands of groups on oxides and nitrides, mostly as powders or films, r²SCAN+rVV10's wavenumbers (with anharmonicity for stretches of H, and otherwise harmonic) are a median 1.5% off, or 27 cm⁻¹, with 11 too high. 25 are within 6%, and the worst is 9% off. Of 24 differences of 20 cm⁻¹ or more between like bands, 19 have the right sign, and their median error is 60%. 2 more measured bands couldn't be matched with a calculated one. 1 hadn't finished, and couldn't turn the verdict. That missed our marks, which were a median of 2.5%, nine in ten within 6%, four signs in five, and differences to 50%.", "Intensities weren't checked on surfaces. In 21 measured bands of 8 small gases, r²SCAN+rVV10's are a median 18% off, and lie between 0.7 and 1.6 times the measured ones, which are themselves unsure by 10 to 20%.", "The former's intensities of over 10 km/mol changed by a median of under 1% (at most 87%).", "The former's intensities of over 10 km/mol changed by a median 3% (at most 25%).", "Wavenumbers are unscaled, and are for this one structure at rest, with its periodic images moving in phase. Overtones, Fermi resonances, line widths, temperature, other conformers and sites, and coupling to groups that are held are all left out."], "before_the_step": {"moving_atoms": "Si₇C₃H₁₄O₆", "modes_given": "42 of 90", "bands": [{"assignment": "O–H stretch of OH on Si", "at": "O105", "modes": 1, "harmonic_per_cm": {"r²SCAN+rVV10": 3783, "rev-vdW-DF2": 3653, "PBEsol": 3651}, "with_anharmonicity_per_cm": 3594, "harmonic_with_D_per_cm": 2755, "bond_Å": {"r²SCAN+rVV10": 0.963, "rev-vdW-DF2": 0.974, "PBEsol": 0.975}, "force_constant_eV_per_Å2": 48.9}, {"assignment": "O–H stretch of weakly hydrogen-bonded OH on Si", "at": "O104 O106", "modes": 2, "harmonic_per_cm": {"r²SCAN+rVV10": 3751, "rev-vdW-DF2": 3608, "PBEsol": 3575}, "range_per_cm": [3743, 3760], "with_anharmonicity_per_cm": 3557, "harmonic_with_D_per_cm": 2732, "normal_intensity_km_per_mol": {"r²SCAN+rVV10": 1.6, "rev-vdW-DF2": 1.0, "PBEsol": 0.4}, "bond_Å": {"r²SCAN+rVV10": 0.965, "rev-vdW-DF2": 0.977, "PBEsol": 0.98}, "force_constant_eV_per_Å2": 48.6, "hydrogen_bond": "2.42 Å from H to O"}, {"assignment": "O–H stretch of weakly hydrogen-bonded OH on Si", "at": "O97 O99", "modes": 2, "harmonic_per_cm": {"r²SCAN+rVV10": 3692, "rev-vdW-DF2": 3537, "PBEsol": 3491}, "range_per_cm": [3689, 3697], "with_anharmonicity_per_cm": 3494, "harmonic_with_D_per_cm": 2689, "bond_Å": {"r²SCAN+rVV10": 0.968, "rev-vdW-DF2": 0.981, "PBEsol": 0.984}, "force_constant_eV_per_Å2": 47.0, "hydrogen_bond": "2.32 Å from H to O"}, {"assignment": "antisymmetric C–H stretch of CH₃ on Si", "at": "C113 C117 C121", "modes": 6, "harmonic_per_cm": {"r²SCAN+rVV10": 3094, "rev-vdW-DF2": 3010, "PBEsol": 3036}, "range_per_cm": [3089, 3098], "by_field_per_cm": {"normal": 3097, "in_plane": 3091}, "with_anharmonicity_per_cm": 2968, "harmonic_with_D_per_cm": 2288, "normal_intensity_km_per_mol": {"r²SCAN+rVV10": 17, "rev-vdW-DF2": 14, "PBEsol": 7.8}, "in_plane_intensity_km_per_mol": {"PBEsol": 15}, "bond_Å": {"r²SCAN+rVV10": 1.095, "rev-vdW-DF2": 1.103, "PBEsol": 1.104}, "force_constant_eV_per_Å2": 30.0}, {"assignment": "symmetric C–H stretch of CH₃ on Si", "at": "C113 C117 C121", "modes": 3, "harmonic_per_cm": {"r²SCAN+rVV10": 3008, "rev-vdW-DF2": 2931, "PBEsol": 2945}, "with_anharmonicity_per_cm": 2882, "harmonic_with_D_per_cm": 2162, "normal_intensity_km_per_mol": {"r²SCAN+rVV10": 2.1, "rev-vdW-DF2": 2.5, "PBEsol": 1.6}, "in_plane_intensity_km_per_mol": {"PBEsol": 6.9}, "bond_Å": {"r²SCAN+rVV10": 1.095, "rev-vdW-DF2": 1.103, "PBEsol": 1.104}, "force_constant_eV_per_Å2": 30.0}, {"assignment": "antisymmetric deformation of CH₃ on Si", "at": "C113 C117 C121", "modes": 6, "harmonic_per_cm": {"r²SCAN+rVV10": 1455, "rev-vdW-DF2": 1414, "PBEsol": 1388}, "range_per_cm": [1434, 1465], "by_field_per_cm": {"normal": 1460, "in_plane": 1448}, "harmonic_with_D_per_cm": 1049, "normal_intensity_km_per_mol": {"r²SCAN+rVV10": 9.5, "rev-vdW-DF2": 9.2, "PBEsol": 11}, "in_plane_intensity_km_per_mol": {"PBEsol": 6.3}}, {"assignment": "umbrella of CH₃ on Si", "at": "C113 C117 C121", "modes": 3, "harmonic_per_cm": {"r²SCAN+rVV10": 1272, "rev-vdW-DF2": 1243, "PBEsol": 1216}, "range_per_cm": [1268, 1279], "harmonic_with_D_per_cm": 1013, "normal_intensity_km_per_mol": {"r²SCAN+rVV10": 19, "rev-vdW-DF2": 17, "PBEsol": 21}, "in_plane_intensity_km_per_mol": {"PBEsol": 99}}, {"assignment": "antisymmetric Si–O stretch of O on two Si", "at": "O98", "modes": 1, "harmonic_per_cm": {"r²SCAN+rVV10": 1085, "rev-vdW-DF2": 1042, "PBEsol": 1056}, "harmonic_with_D_per_cm": 1085, "normal_intensity_km_per_mol": {"r²SCAN+rVV10": 370, "rev-vdW-DF2": 360, "PBEsol": 360}, "in_plane_intensity_km_per_mol": {"PBEsol": 15}, "bond_Å": {"r²SCAN+rVV10": 1.626, "rev-vdW-DF2": 1.64, "PBEsol": 1.637}, "force_constant_eV_per_Å2": 25.6}, {"assignment": "bend of OH on Si", "at": "O97 O99 O106", "share_percent": 53, "mixed_with": "Si–O stretch of OH on Si (28%); motion of the slab's own bonds (18%)", "modes": 3, "harmonic_per_cm": {"r²SCAN+rVV10": 981, "rev-vdW-DF2": 973, "PBEsol": 989}, "range_per_cm": [963, 984]}, {"assignment": "Si–O stretch of OH on Si", "at": "O97 O99 O104 O105 O106", "share_percent": 56, "mixed_with": "bend of OH on Si (23%); motion of the slab's own bonds (19%)", "modes": 6, "harmonic_per_cm": {"r²SCAN+rVV10": 917, "rev-vdW-DF2": 893, "PBEsol": 901}, "range_per_cm": [893, 975], "by_field_per_cm": {"normal": 925, "in_plane": 911}, "harmonic_with_D_per_cm": 905, "bond_Å": {"r²SCAN+rVV10": 1.63, "rev-vdW-DF2": 1.645, "PBEsol": 1.641}, "force_constant_eV_per_Å2": 26.2}, {"assignment": "bend of OH on Si", "at": "O104", "share_percent": 39, "mixed_with": "Si–O stretch of OH on Si (36%); motion of the slab's own bonds (16%)", "modes": 1, "harmonic_per_cm": {"r²SCAN+rVV10": 885, "rev-vdW-DF2": 865, "PBEsol": 873}, "normal_intensity_km_per_mol": {"r²SCAN+rVV10": 0.7, "rev-vdW-DF2": 2.0, "PBEsol": 4.7}, "in_plane_intensity_km_per_mol": {"PBEsol": 72}}, {"assignment": "rock of CH₃ on Si", "at": "C113 C117 C121", "share_percent": 68, "modes": 3, "harmonic_per_cm": {"r²SCAN+rVV10": 856, "rev-vdW-DF2": 839, "PBEsol": 830}, "range_per_cm": [852, 875], "by_field_per_cm": {"normal": 875, "in_plane": 855}, "normal_intensity_km_per_mol": {"r²SCAN+rVV10": 23, "rev-vdW-DF2": 23, "PBEsol": 37}}, {"assignment": "rock of CH₃ on Si", "at": "C113 C117 C121", "share_percent": 58, "mixed_with": "antisymmetric Si–C stretch of CH₃ on Si (27%)", "modes": 2, "harmonic_per_cm": {"r²SCAN+rVV10": 763, "rev-vdW-DF2": 748, "PBEsol": 740}, "range_per_cm": [758, 768], "harmonic_with_D_per_cm": 622, "normal_intensity_km_per_mol": {"r²SCAN+rVV10": 0.1, "rev-vdW-DF2": 0.2, "PBEsol": 0.1}, "in_plane_intensity_km_per_mol": {"PBEsol": 82}}, {"assignment": "rock of CH₃ on Si", "at": "C113 C117 C121", "share_percent": 58, "mixed_with": "antisymmetric Si–C stretch of CH₃ on Si (23%)", "coupling_percent": 12, "modes": 2, "harmonic_per_cm": {"r²SCAN+rVV10": 666, "rev-vdW-DF2": 659, "PBEsol": 641}, "range_per_cm": [665, 694], "harmonic_with_D_per_cm": 502, "normal_intensity_km_per_mol": {"r²SCAN+rVV10": 0.1, "rev-vdW-DF2": 0.2, "PBEsol": 0.0}}, {"assignment": "symmetric Si–C stretch of CH₃ on Si", "at": "C113 C117 C121", "share_percent": 72, "mixed_with": "symmetric Si–O stretch of O on two Si (16%)", "coupling_percent": 10, "modes": 1, "harmonic_per_cm": {"r²SCAN+rVV10": 600, "rev-vdW-DF2": 579, "PBEsol": 586}, "harmonic_with_D_per_cm": 545, "in_plane_intensity_km_per_mol": {"PBEsol": 8.2}, "bond_Å": {"r²SCAN+rVV10": 1.86, "rev-vdW-DF2": 1.871, "PBEsol": 1.864}, "force_constant_eV_per_Å2": 15.3}], "strongest_left_out_for_their_coupling": ["torsion of OH on Si", "antisymmetric Si–C stretch of CH₃ on Si", "Si–C stretch of CH₃ on Si", "skeletal bend at Si on three C and O"]}, "after_the_step": {"moving_atoms": "Si₈H₅O₆Cl₅", "modes_given": "21 of 72", "bands": [{"assignment": "O–H stretch of OH on Si", "at": "O104", "modes": 1, "harmonic_per_cm": {"r²SCAN+rVV10": 3836, "rev-vdW-DF2": 3710, "PBEsol": 3669}, "with_anharmonicity_per_cm": 3650, "harmonic_with_D_per_cm": 2793, "bond_Å": {"r²SCAN+rVV10": 0.96, "rev-vdW-DF2": 0.971, "PBEsol": 0.974}, "force_constant_eV_per_Å2": 50.4}, {"assignment": "O–H stretch of OH on Si", "at": "O106", "modes": 1, "harmonic_per_cm": {"r²SCAN+rVV10": 3790, "rev-vdW-DF2": 3652, "PBEsol": 3689}, "with_anharmonicity_per_cm": 3602, "harmonic_with_D_per_cm": 2760, "bond_Å": {"r²SCAN+rVV10": 0.963, "rev-vdW-DF2": 0.975, "PBEsol": 0.974}, "force_constant_eV_per_Å2": 49.2}, {"assignment": "O–H stretch of weakly hydrogen-bonded OH on Si", "at": "O97 O99 O105", "modes": 3, "harmonic_per_cm": {"r²SCAN+rVV10": 3755, "rev-vdW-DF2": 3615, "PBEsol": 3592}, "range_per_cm": [3747, 3760], "with_anharmonicity_per_cm": 3560, "harmonic_with_D_per_cm": 2735, "bond_Å": {"r²SCAN+rVV10": 0.965, "rev-vdW-DF2": 0.976, "PBEsol": 0.978}, "force_constant_eV_per_Å2": 48.4, "hydrogen_bond": "2.49 Å from H to Cl or O"}, {"assignment": "antisymmetric Si–O stretch of O on two Si", "at": "O98", "modes": 1, "harmonic_per_cm": {"r²SCAN+rVV10": 1119, "rev-vdW-DF2": 1073, "PBEsol": 1104}, "harmonic_with_D_per_cm": 1118, "bond_Å": {"r²SCAN+rVV10": 1.619, "rev-vdW-DF2": 1.633, "PBEsol": 1.626}, "force_constant_eV_per_Å2": 26.7}, {"assignment": "Si–O stretch of OH on Si", "at": "O97 O99 O104 O105 O106", "share_percent": 71, "mixed_with": "motion of the slab's own bonds (20%)", "modes": 5, "harmonic_per_cm": {"r²SCAN+rVV10": 963, "rev-vdW-DF2": 938, "PBEsol": 948}, "range_per_cm": [942, 985], "harmonic_with_D_per_cm": 937, "bond_Å": {"r²SCAN+rVV10": 1.622, "rev-vdW-DF2": 1.636, "PBEsol": 1.631}, "force_constant_eV_per_Å2": 27.7}, {"assignment": "bend of OH on Si", "at": "O97 O99 O104 O105 O106", "share_percent": 62, "mixed_with": "Si–O stretch of OH on Si (21%); motion of the slab's own bonds (15%)", "modes": 5, "harmonic_per_cm": {"r²SCAN+rVV10": 875, "rev-vdW-DF2": 862, "PBEsol": 870}, "range_per_cm": [850, 902], "by_field_per_cm": {"normal": 898, "in_plane": 866}, "harmonic_with_D_per_cm": 722}, {"assignment": "Si–Si stretch of Si on three Cl and Si", "at": "Si127", "share_percent": 41, "mixed_with": "symmetric Si–Cl stretch of Cl on Si (41%)", "modes": 1, "harmonic_per_cm": {"r²SCAN+rVV10": 624, "rev-vdW-DF2": 599, "PBEsol": 607}, "harmonic_with_D_per_cm": 625, "bond_Å": {"r²SCAN+rVV10": 2.322, "rev-vdW-DF2": 2.336, "PBEsol": 2.337}, "force_constant_eV_per_Å2": 12.7}, {"assignment": "antisymmetric Si–Cl stretch of Cl on Si", "at": "Cl126 Cl128 Cl129 Cl131 Cl132", "modes": 3, "harmonic_per_cm": {"r²SCAN+rVV10": 595, "rev-vdW-DF2": 574, "PBEsol": 584}, "range_per_cm": [576, 605], "by_field_per_cm": {"normal": 601, "in_plane": 593}, "harmonic_with_D_per_cm": 592, "bond_Å": {"r²SCAN+rVV10": 2.036, "rev-vdW-DF2": 2.051, "PBEsol": 2.043}, "force_constant_eV_per_Å2": 15.6}, {"assignment": "symmetric Si–Cl stretch of Cl on Si", "at": "Cl126 Cl128 Cl129 Cl131 Cl132", "coupling_percent": 9, "modes": 1, "harmonic_per_cm": {"r²SCAN+rVV10": 474, "rev-vdW-DF2": 454, "PBEsol": 461}, "harmonic_with_D_per_cm": 472, "normal_intensity_km_per_mol": {"r²SCAN+rVV10": 0.8, "rev-vdW-DF2": 0.6, "PBEsol": 0.4}, "bond_Å": {"r²SCAN+rVV10": 2.043, "rev-vdW-DF2": 2.059, "PBEsol": 2.054}, "force_constant_eV_per_Å2": 15.0}], "strongest_left_out_for_their_coupling": ["torsion of OH on Si", "symmetric Si–O stretch of O on two Si", "skeletal bend at Si on two Cl, O and Si"]}, "difference_spectrum": {"about": "r²SCAN+rVV10's harmonic spectrum of the moving groups alone, after the step less before, for a field along the normal, with Gaussian lines 20 cm⁻¹ wide at half height. These are its largest peaks above 1040 cm⁻¹ that come from the bands given, each as the km/mol of one line of the same height. A band that only shifts makes a loss beside a gain, though one of the two can be too low or too weak to be listed. Gases aren't included. Nor are any groups that were held, whose intensities can change by as much or more, as an adsorbate screens or turns them.", "peaks": [{"per_cm": 3836, "mostly": "O–H stretch of OH on Si"}, {"per_cm": 3784, "mostly": "O–H stretch of OH on Si"}, {"per_cm": 3759, "mostly": "O–H stretch of weakly hydrogen-bonded OH on Si"}, {"per_cm": 3692, "mostly": "O–H stretch of weakly hydrogen-bonded OH on Si"}, {"per_cm": 3097, "loss": 16, "mostly": "antisymmetric C–H stretch of CH₃ on Si"}, {"per_cm": 3010, "loss": 2.1, "mostly": "symmetric C–H stretch of CH₃ on Si"}, {"per_cm": 1464, "loss": 7.3, "mostly": "antisymmetric deformation of CH₃ on Si"}, {"per_cm": 1275, "loss": 16, "mostly": "umbrella of CH₃ on Si"}, {"per_cm": 1119, "mostly": "antisymmetric Si–O stretch of O on two Si"}, {"per_cm": 1085, "loss": 370, "mostly": "antisymmetric Si–O stretch of O on two Si"}], "held_groups": "By PBEsol's forces in fields of ±0.1 V/Å, and with each bond as a local mode, the held bonds' stretches' summed normal intensity goes from 14 to 18 km/mol for 2 O–H."}, "run_times": ["r²SCAN+rVV10 relaxation in VASP, after a rough warm-up in PBEsol, 2 runs (118 to 124 atoms): 522 to 1,143 s each on 32 vCPUs (AMD EPYC).", "r²SCAN+rVV10 force constants and dipole derivatives by finite differences in VASP, after a rough warm-up in PBEsol, 26 runs (118 to 124 atoms): 1,273 to 17,374 s each on 32 vCPUs (AMD EPYC, Intel Xeon).", "rev-vdW-DF2 relaxation in VASP, after a rough warm-up in PBEsol, 2 runs (118 to 124 atoms): 1,250 to 1,620 s each on 16 vCPUs (AMD EPYC).", "rev-vdW-DF2 force constants and dipole derivatives by finite differences in VASP, after a rough warm-up in PBEsol, 22 runs (118 to 124 atoms): 882 to 9,539 s each on 16 vCPUs (AMD EPYC, Intel Xeon).", "PBEsol relaxation in VASP, after a rough warm-up in PBEsol, 2 runs (118 to 124 atoms): 1,532 to 1,662 s each on 16 vCPUs (AMD EPYC).", "PBEsol force constants and dipole derivatives by finite differences in VASP, after a rough warm-up in PBEsol, 22 runs (118 to 124 atoms): 412 to 4,150 s each on 16 vCPUs (AMD EPYC, Intel Xeon).", "PBEsol Born charges by perturbation theory in VASP, after a rough warm-up in PBEsol, 2 runs (118 to 124 atoms): 3,126 to 7,717 s each on 16 vCPUs (AMD EPYC, Intel Xeon).", "PBEsol forces in two fields along the normal in VASP, after a rough warm-up in PBEsol, 2 runs (118 to 124 atoms): 406 to 462 s each on 16 vCPUs (AMD EPYC)."]}